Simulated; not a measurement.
{"material": "ZrO2 with Ba on 3.12% of the cation sites and compensating vacancies on 1.56% of the O sites, as a (001) film at -1% biaxial strain", "series": ["Fluorite oxides with 1 Ba on cation sites and 1 anion vacancy, in a cell of 32 formula units, as a (001) film at -1% strain: the host changes", "ZrO2 with 1 X on cation sites and 1 anion vacancy, in a cell of 32 formula units, as a (001) film at -1% strain: the element X changes", "ZrO2 with 1 Ba on cation sites and 1 anion vacancy, in a cell of 32 formula units, as a (001) film: the strain changes"], "method": "Plane-wave PAW DFT in our DFT code, with static nuclei, in a neutral periodic cell of 32 formula units, Zr31BaO63. Structures were searched with the learned potential PET-MAD, which also proposed the steps, and relaxed on r²SCAN+rVV10's forces at the k-point (¼, ¼, ¼). Values in r²SCAN, PBEsol and LDA are each relaxed again in that functional, on its own lattice, and HSE06's are single points on the r²SCAN+rVV10 structures. Energies, gaps and charges are taken on four k-points that include Γ, after a search for lower electronic states, which also tries spin in the main method, and in the others if the gap is narrow. A gap is between the last filled and the first empty level there, a defect's included. The smooth cutoff is centred at 570 eV, or 510 eV in HSE06. The film is a bulk cell with no surfaces, whose plane is held at this strain from the same composition's stress-free polar phase (positive is tensile). It can stretch and shear out of that plane. The polar phase's long axis is a, its polar and spacer layers alternate along b, and its polar axis is c. Space groups are those of the pure oxides. Each phase was tested for a plateau by relaxing its atoms further, towards 0.001 eV/Å, and then its cell if they moved, and any fall of over 0.5 meV per formula unit was kept. The cations are in one fixed quasi-random arrangement. Coordinations are Hoppe's effective ones, with their weighted bond lengths. PET-MAD tried each compensating vacancy or guest anion on each site in turn, separately in each stress-free phase. The search for the tetragonal phase leans against forms in which Hf and Zr lose their eighth bond, and of two searches for a sevenfold phase, one that keeps it whole is preferred to one that half collapses. Each rival phase is clamped to the same plane, in the lowest of the orientations that fit it best. The polar phase has the film's named orientation, and is listed again in its own lowest one, which is the fair match for its rivals. Lattices are in the first one's axes. The orientations that are tried follow the pure phase's shape and symmetry, so with dopants or vacancies an untried one can lie lower. The other methods keep the main one's orientations, which needn't be their lowest, as the functionals differ in how far they favour a denser one. A phase that wasn't found may last in an orientation that fits less well. Two cells' levels are lined up by the mean electrostatic potential at their O atoms. There is no vibrational, surface or interface energy.", "known_errors": ["The checks against measurements give mean differences, for r²SCAN+rVV10 unless another method is named. Our marks were set beforehand. A value's is in brackets, and changes between compositions or stresses have to be within 50% of their size, with 80% going the right way.", "The polar phase's lattice constants, against measured ones of HfO2 with Ce, Y or Zr and of ZrO2: 0.6% off on 16 values (mark 1%). This met our marks.", "The HSE06 gap, against a film of Hf0.5Zr0.5O2: 6% too high on 1 value (mark 10%). This met our marks.", "The tetragonal phase's energy over the monoclinic's at 0 K, against the heats of that change in hot HfO2 and ZrO2: 28% too high on 2 values (mark 30%); the change is 98% off. This missed our marks.", "Whether the dopants with which one lab found a high remanent polarisation (Y, La, Sr, Ba, Nd, Sm and Er) favour polar over monoclinic HfO2, at 6.25%, more than those with a low one (Al, Ga, In, Mg, Co and Ni): 42 of 42 pairs go the right way. This met our marks. The order within either group wasn't tested.", "Which way HfO2's phases move with more Y, Sr, Ba, Mg or Ce, against experiment: 5 of 6 go the right way. This met our marks. The wrong one is Mg's.", "Other dopants weren't checked, nor the effects of vacancies or strain.", "VASP's r²SCAN+rVV10 differs by 6% on 23 energies (of 36 meV per formula unit on average).", "In undoped crystals, on 33 energies (of 47 meV per formula unit on average), the differences from the RPA are 6% for r²SCAN+rVV10, 33% for r²SCAN, 13% for PBEsol, 35% for LDA and 50% for HSE06.", "A doped cell's stress-free phases are searched twice, the second time harder. So a lower form may remain.", "Another quasi-random arrangement of the dopants changed 84 energies between phases by 24% on average, and 28 meV per formula unit at most."], "energy_over_the_polar_phase_meV_per_formula_unit": {"monoclinic (P2₁/c)": {"r²SCAN+rVV10": -14.2, "r²SCAN": -27.2, "PBEsol": -29.0, "LDA": -16.4, "HSE06": -35.4, "methods_agree_on_the_sign": "yes"}, "antipolar orthorhombic (Pbca)": {"r²SCAN+rVV10": -19.2, "r²SCAN": -16.5, "PBEsol": -16.2, "LDA": -17.4, "HSE06": -14.6, "methods_agree_on_the_sign": "yes"}, "tetragonal (P4₂/nmc)": {"r²SCAN+rVV10": 31.3, "r²SCAN": 33.3, "PBEsol": 28.1, "LDA": 16.1, "HSE06": 31.7, "methods_agree_on_the_sign": "yes"}, "best-oriented polar": {"r²SCAN+rVV10": 0.0, "r²SCAN": 0.0, "PBEsol": 0.0, "LDA": 0.0, "HSE06": 0.0, "methods_agree_on_the_sign": "too close to tell"}}, "lowest_of_these": {"r²SCAN+rVV10": "antipolar", "r²SCAN": "monoclinic", "PBEsol": "monoclinic", "LDA": "antipolar or monoclinic (within 2 meV)", "HSE06": "monoclinic"}, "changes": {"from": "ZrO2 with Ba on 3.12% of the cation sites and compensating vacancies on 1.56% of the O sites, as a (001) film at 0% biaxial strain", "the monoclinic (P2₁/c) phase's energy over that of the polar phase in the film's named orientation, in meV per formula unit": {"r²SCAN+rVV10": 2.9, "r²SCAN": 2.2, "PBEsol": 3.6, "LDA": 4.6, "HSE06": 2.9, "methods_agree_on_the_sign": "yes"}, "the antipolar orthorhombic (Pbca) phase's energy over that of the polar phase in the film's named orientation, in meV per formula unit": {"r²SCAN+rVV10": -6.1, "r²SCAN": -6.4, "PBEsol": -5.6, "LDA": -5.2, "HSE06": -6.7, "methods_agree_on_the_sign": "yes"}, "the tetragonal (P4₂/nmc) phase's energy over that of the polar phase in the film's named orientation, in meV per formula unit": {"r²SCAN+rVV10": -2.1, "r²SCAN": 0.9, "PBEsol": 0.2, "LDA": -7.6, "HSE06": -1.9, "methods_agree_on_the_sign": "too close to tell", "note": "The other case's record lists a doubt on this."}, "the best-oriented polar phase's energy over that of the polar phase in the film's named orientation, in meV per formula unit": {"r²SCAN+rVV10": 0.0, "r²SCAN": 0.0, "PBEsol": 0.0, "LDA": 0.0, "HSE06": 0.0, "methods_agree_on_the_sign": "too close to tell"}, "the polar phase's gap, in eV": {"r²SCAN+rVV10": 0.04, "r²SCAN": 0.04, "PBEsol": 0.03, "LDA": 0.04, "HSE06": 0.05, "methods_agree_on_the_sign": "too close to tell"}, "the polar phase's last filled and first empty levels, in eV": {"HSE06": [0.03, 0.07]}}, "phases": {"polar orthorhombic (Pca2₁)": {"search": "PET-MAD relaxed 17 starts, of which 17 kept this phase, and r²SCAN+rVV10 refined 1.", "r²SCAN+rVV10": {"a_b_c_A": [5.238, 5.012, 5.143], "angles_deg": [90.1, 90.2, 90.0], "volume_per_cation_site_A3": 33.75, "by_element": {"Ba": {"coordination": 6.9, "bond_A": 2.593, "bader_charge_e": 1.53}, "Zr": {"coordination": 6.6, "bond_A": 2.137, "bader_charge_e": 2.68}, "O": {"coordination": 3.3, "bond_A": 2.136, "bader_charge_e": -1.34}}, "mean_anion_shifts_from_fluorite_A": {"tetragonal_along_a": 0.35, "polar_along_c": 0.301, "antipolar_along_c": 0.297}, "mean_stress_in_the_plane_GPa": -4.3, "rms_shift_from_the_pure_phase_A": 0.13}, "r²SCAN": {"a_b_c_A": [5.255, 5.024, 5.157], "angles_deg": [90.1, 90.2, 90.0]}, "PBEsol": {"a_b_c_A": [5.223, 5.002, 5.132], "angles_deg": [90.1, 90.2, 90.0]}, "LDA": {"a_b_c_A": [5.18, 4.967, 5.092], "angles_deg": [90.1, 90.2, 90.0]}, "gap_eV": {"r²SCAN+rVV10": 4.26, "r²SCAN": 4.26, "PBEsol": 3.73, "LDA": 3.74, "HSE06": 5.34}, "lowest_sites_found": [{"what": "anion vacancy", "bonded_sites": ["Ba", "Zr", "Zr"], "nearest_dopant_A": 2.0}]}, "monoclinic (P2₁/c)": {"search": "PET-MAD relaxed 18 starts, of which 18 kept this phase, and r²SCAN+rVV10 refined 2.", "r²SCAN+rVV10": {"a_b_c_A": [5.238, 5.012, 5.323], "angles_deg": [97.9, 90.1, 90.0], "volume_per_cation_site_A3": 34.61, "by_element": {"Ba": {"coordination": 5.8, "bond_A": 2.552, "bader_charge_e": 1.53}, "Zr": {"coordination": 6.6, "bond_A": 2.13, "bader_charge_e": 2.67}, "O": {"coordination": 3.3, "bond_A": 2.131, "bader_charge_e": -1.34}}, "mean_stress_in_the_plane_GPa": -4.8}, "r²SCAN": {"a_b_c_A": [5.255, 5.024, 5.358], "angles_deg": [98.1, 90.1, 90.0]}, "PBEsol": {"a_b_c_A": [5.223, 5.002, 5.333], "angles_deg": [98.3, 90.1, 90.0]}, "LDA": {"a_b_c_A": [5.18, 4.967, 5.282], "angles_deg": [98.3, 90.1, 90.0]}, "gap_eV": {"r²SCAN+rVV10": 4.24, "r²SCAN": 4.2, "PBEsol": 3.64, "LDA": 3.66, "HSE06": 5.31}, "last_filled_and_first_empty_levels'_shifts_from_the_polar_phase_eV": {"HSE06": [-0.06, -0.08]}, "lowest_sites_found": [{"what": "anion vacancy", "bonded_sites": ["Ba", "Zr", "Zr"], "nearest_dopant_A": 2.1}]}, "antipolar orthorhombic (Pbca)": {"search": "PET-MAD relaxed 19 starts, of which 19 kept this phase, and r²SCAN+rVV10 refined 2.", "r²SCAN+rVV10": {"a_b_c_A": [5.238, 5.012, 5.139], "angles_deg": [89.7, 89.8, 90.0], "volume_per_cation_site_A3": 33.73, "by_element": {"Ba": {"coordination": 7.1, "bond_A": 2.61, "bader_charge_e": 1.53}, "Zr": {"coordination": 6.7, "bond_A": 2.14, "bader_charge_e": 2.68}, "O": {"coordination": 3.3, "bond_A": 2.139, "bader_charge_e": -1.34}}, "mean_stress_in_the_plane_GPa": -2.9}, "r²SCAN": {"a_b_c_A": [5.255, 5.024, 5.153], "angles_deg": [89.7, 89.9, 90.0]}, "PBEsol": {"a_b_c_A": [5.223, 5.002, 5.128], "angles_deg": [89.7, 89.8, 90.0]}, "LDA": {"a_b_c_A": [5.18, 4.967, 5.087], "angles_deg": [89.7, 89.8, 90.0]}, "gap_eV": {"r²SCAN+rVV10": 4.24, "r²SCAN": 4.25, "PBEsol": 3.71, "LDA": 3.71, "HSE06": 5.35}, "last_filled_and_first_empty_levels'_shifts_from_the_polar_phase_eV": {"HSE06": [-0.1, -0.09]}, "lowest_sites_found": [{"what": "anion vacancy", "bonded_sites": ["Ba", "Zr", "Zr"], "nearest_dopant_A": 2.0}]}, "tetragonal (P4₂/nmc)": {"search": "PET-MAD relaxed 18 starts, of which 18 kept this phase, and r²SCAN+rVV10 refined 2.", "r²SCAN+rVV10": {"a_b_c_A": [5.238, 5.012, 5.133], "angles_deg": [89.1, 90.6, 90.0], "volume_per_cation_site_A3": 33.69, "by_element": {"Ba": {"coordination": 7.4, "bond_A": 2.574, "bader_charge_e": 1.53}, "Zr": {"coordination": 6.5, "bond_A": 2.142, "bader_charge_e": 2.69}, "O": {"coordination": 3.3, "bond_A": 2.144, "bader_charge_e": -1.35}}, "mean_stress_in_the_plane_GPa": -3.7, "rms_shift_from_the_pure_phase_A": 0.19, "share_of_Hf_and_Zr_with_eight_bonds_of_those_that_vacancies_allow": 0.88}, "r²SCAN": {"a_b_c_A": [5.255, 5.024, 5.146], "angles_deg": [89.1, 90.7, 90.0]}, "PBEsol": {"a_b_c_A": [5.223, 5.002, 5.119], "angles_deg": [89.2, 90.7, 90.0]}, "LDA": {"a_b_c_A": [5.18, 4.967, 5.075], "angles_deg": [89.2, 90.6, 90.0]}, "gap_eV": {"r²SCAN+rVV10": 4.45, "r²SCAN": 4.47, "PBEsol": 3.9, "LDA": 3.88, "HSE06": 5.57}, "last_filled_and_first_empty_levels'_shifts_from_the_polar_phase_eV": {"HSE06": [-0.05, 0.18]}, "lowest_sites_found": [{"what": "anion vacancy", "bonded_sites": ["Ba", "Zr", "Zr", "Zr"], "nearest_dopant_A": 2.1}]}, "best-oriented polar": {"search": "PET-MAD relaxed 19 starts, of which 19 kept this phase, and r²SCAN+rVV10 refined 3.", "r²SCAN+rVV10": {"a_b_c_A": [5.238, 5.012, 5.143], "angles_deg": [90.1, 90.2, 90.0], "volume_per_cation_site_A3": 33.75, "by_element": {"Ba": {"coordination": 6.9, "bond_A": 2.593, "bader_charge_e": 1.53}, "Zr": {"coordination": 6.6, "bond_A": 2.137, "bader_charge_e": 2.68}, "O": {"coordination": 3.3, "bond_A": 2.136, "bader_charge_e": -1.34}}, "mean_stress_in_the_plane_GPa": -4.3}, "r²SCAN": {"a_b_c_A": [5.255, 5.024, 5.157], "angles_deg": [90.1, 90.2, 90.0]}, "PBEsol": {"a_b_c_A": [5.223, 5.002, 5.132], "angles_deg": [90.1, 90.2, 90.0]}, "LDA": {"a_b_c_A": [5.18, 4.967, 5.092], "angles_deg": [90.1, 90.2, 90.0]}, "gap_eV": {"r²SCAN+rVV10": 4.26, "r²SCAN": 4.26, "PBEsol": 3.73, "LDA": 3.74, "HSE06": 5.34}, "last_filled_and_first_empty_levels'_shifts_from_the_polar_phase_eV": {"HSE06": [0.0, 0.0]}}, "non-polar orthorhombic (Pbcn)": {"not_found": "It wasn't found without stress, so it wasn't tried as a film."}}, "r²SCAN+rVV10_structure_of_the_polar_phase": {"cell_A": [[10.477, 0.0, 0.0], [0.0, 10.023, 0.0], [-0.032, -0.02, 10.286]], "fractional_positions": {"Ba": "0.9925 0.9654 0.9911", "Zr": "0.0196 0.0109 0.4971; 0.9875 0.2400 0.2450; 0.9869 0.2428 0.7497; 0.0160 0.5183 0.0015; 0.0185 0.5051 0.4977; 0.9843 0.7394 0.2612; 0.9901 0.7345 0.7301; 0.2340 0.0131 0.2524; 0.2371 0.0127 0.7496; 0.2601 0.2385 0.9984; 0.2668 0.2418 0.4994; 0.2346 0.5119 0.2487; 0.2361 0.5088 0.7523; 0.2730 0.7439 0.0001; 0.2716 0.7441 0.5023; 0.5168 0.0134 0.0002; 0.5185 0.0129 0.4992; 0.4829 0.2430 0.2490; 0.4851 0.2425 0.7499; 0.5109 0.5058 0.0013; 0.5173 0.5093 0.5022; 0.4832 0.7436 0.2533; 0.4875 0.7431 0.7507; 0.7359 0.0158 0.2473; 0.7363 0.0147 0.7453; 0.7657 0.2456 0.0002; 0.7698 0.2421 0.4985; 0.7346 0.5069 0.2543; 0.7372 0.5092 0.7546; 0.7459 0.7372 0.0133; 0.7637 0.7439 0.5041", "O": "0.1348 0.1475 0.1289; 0.1207 0.1506 0.3761; 0.1328 0.1465 0.6218; 0.1261 0.1588 0.8675; 0.0661 0.4173 0.1796; 0.1863 0.4118 0.4299; 0.0685 0.4143 0.6796; 0.1853 0.4201 0.9356; 0.1305 0.6580 0.1254; 0.1205 0.6454 0.3775; 0.1366 0.6453 0.6228; 0.1139 0.6564 0.8741; 0.0661 0.9142 0.2304; 0.1941 0.9192 0.4515; 0.0635 0.9154 0.6965; 0.2102 0.9095 0.9258; 0.3836 0.1061 0.1230; 0.3704 0.1066 0.3751; 0.3853 0.1076 0.6245; 0.3714 0.1060 0.8741; 0.3165 0.3422 0.1829; 0.4363 0.3405 0.4331; 0.3176 0.3423 0.6813; 0.4322 0.3400 0.9302; 0.3826 0.6055 0.1276; 0.3691 0.6063 0.3763; 0.3858 0.6059 0.6267; 0.3679 0.6075 0.8755; 0.3192 0.8429 0.1833; 0.4386 0.8418 0.4316; 0.3212 0.8400 0.6834; 0.4523 0.8361 0.9361; 0.6296 0.1490 0.1237; 0.6201 0.1469 0.3731; 0.6338 0.1498 0.6231; 0.6155 0.1446 0.8746; 0.5666 0.4101 0.1812; 0.6846 0.4111 0.4317; 0.5697 0.4140 0.6856; 0.6841 0.4166 0.9335; 0.6269 0.6422 0.1329; 0.6173 0.6474 0.3801; 0.6365 0.6461 0.6311; 0.6149 0.6431 0.8798; 0.5743 0.9073 0.1764; 0.6884 0.9134 0.4308; 0.5696 0.9125 0.6800; 0.7099 0.9158 0.9325; 0.8723 0.1172 0.1294; 0.8723 0.1038 0.3747; 0.8850 0.1061 0.6217; 0.8573 0.1282 0.8636; 0.8197 0.3475 0.1790; 0.9352 0.3406 0.4264; 0.8175 0.3448 0.6745; 0.9288 0.3601 0.9214; 0.8776 0.6088 0.1258; 0.8664 0.6068 0.3777; 0.8829 0.6001 0.6246; 0.8704 0.6467 0.8798; 0.8250 0.8464 0.1749; 0.9393 0.8311 0.4513; 0.8200 0.8416 0.6869"}}, "run_times": ["one phase's search with PET-MAD, and its r²SCAN+rVV10 relaxations in our DFT code, 5 runs (95 atoms): 400 to 1,063 s each on 4 vCPUs (AMD EPYC).", "one phase's search with PET-MAD, and its r²SCAN+rVV10 relaxations in our DFT code, 5 runs (95 atoms): 561 to 2,059 s each on 8 vCPUs (AMD EPYC).", "tighter r²SCAN+rVV10 relaxations of the phases in our DFT code, 6 runs (95 atoms): 47 to 144 s each on 8 vCPUs (AMD EPYC, Intel Xeon).", "one phase's r²SCAN+rVV10 relaxations in our DFT code as a clamped film, with starts and steps from PET-MAD, 5 runs (95 atoms): 224 to 302 s each on 8 vCPUs (AMD EPYC, Intel Xeon).", "r²SCAN+rVV10 single points in our DFT code, with a search for lower electronic states and Bader charges (95 atoms): 4,164 s on 8 vCPUs (Intel Xeon).", "the phases, bands and saddle relaxed again in r²SCAN, in our DFT code, with steps from PET-MAD (95 atoms): 1,740 s on 8 vCPUs (Intel Xeon).", "tighter r²SCAN relaxations of the phases in our DFT code (95 atoms): 327 s on 8 vCPUs (Intel Xeon).", "r²SCAN single points in our DFT code, with a search for lower electronic states (95 atoms): 730 s on 8 vCPUs (Intel Xeon).", "the phases, bands and saddle relaxed again in PBEsol, in our DFT code, with steps from PET-MAD (95 atoms): 844 s on 8 vCPUs (Intel Xeon).", "tighter PBEsol relaxations of the phases in our DFT code (95 atoms): 225 s on 8 vCPUs (Intel Xeon).", "PBEsol single points in our DFT code, with a search for lower electronic states (95 atoms): 148 s on 8 vCPUs (Intel Xeon).", "the phases, bands and saddle relaxed again in LDA, in our DFT code, with steps from PET-MAD (95 atoms): 1,317 s on 8 vCPUs (Intel Xeon).", "tighter LDA relaxations of the phases in our DFT code (95 atoms): 198 s on 8 vCPUs (Intel Xeon).", "LDA single points in our DFT code, with a search for lower electronic states (95 atoms): 143 s on 8 vCPUs (Intel Xeon).", "HSE06 single points in our DFT code, with a search for lower electronic states (95 atoms): 1,783 s on 16 vCPUs (AMD EPYC)."]}